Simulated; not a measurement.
{"formula": "La2MgCo2", "space_group": "P4/mbm", "property": "magnetic ground state among collinear orders", "method": {"name": "r²SCAN", "program": "dft", "known_error": "On metals of V to Ni other than oxides and halides in our tests, it told rightly whether a magnet has a net moment or is an antiferromagnet in 82 of 96, made strong magnets' net moments 14% too large on average, and gave moments to 13 of 22 that have no magnetic order. Its competing phases and elements may have used any of our builds. Put on one zero, their energies agreed within 0.13 meV per atom in nine of ten, but about one magnetic run in fifty ended in another state."}, "notes": ["The moments are spins alone, and a site's is that within a sphere whose radius is about 0.4 of its atom's shortest bond.", "r²SCAN puts the magnetic metals Cr, Fe and Co too low in energy beside many of their compounds, so one that has been made can seem unstable, most of all where that element is among its competing phases.", "Plain r²SCAN's moments in the antiferromagnetic metals that we tested were about right where the measured ones are large, but 1 to 2 μB too high where those are about 2 μB or less. Plain r²SCAN also gives moments, small or large, to many metals that have no magnetic order."], "caution": "Some of these results are doubtful; see the notes after them.", "values": {"magnetic_order": "antiferromagnetic", "kind_of_order_is_decided_in_this_method": true, "net_moment_μB_per_formula_unit": 0.0, "site_moments_μB": {"La": [0.09, -0.09], "Co": [1.57, -1.57]}, "list_of_orders": [{"order": "the ground state's order (spins opposed in none of the Co–Co pairs at 2.30 Å, none at 3.89 Å, none at 4.52 Å and all at 4.55 Å)", "energy_meV_per_magnetic_atom": -61}, {"order": "parallel spins", "energy_meV_per_magnetic_atom": 0}, {"order": "spins opposed in none of the Co–Co pairs at 2.30 Å, none at 3.89 Å, none at 4.52 Å and half at 4.55 Å", "energy_meV_per_magnetic_atom": 24}, {"order": "spins opposed in none of the Co–Co pairs at 2.30 Å, all at 3.89 Å, all at 4.52 Å and all at 4.55 Å", "energy_meV_per_magnetic_atom": 29}, {"order": "spins opposed in all of the Co–Co pairs at 2.30 Å, none at 3.89 Å, all at 4.52 Å and half at 4.55 Å", "energy_meV_per_magnetic_atom": 86}]}, "structure": {"cell": {"a": 7.827, "c": 3.915}, "sites": [["La", "4g", 0.1815, 0.6815, 0], ["Mg", "2b", 0, 0, 0.5], ["Co", "4h", 0.3974, 0.8974, 0.5]], "relaxed_in": "r²SCAN", "starting_structure": "a calculated one from the Alexandria database"}, "ground_state": {"method": "r²SCAN", "program": "dft", "energy_above_hull_meV_per_atom": 129}, "notes_on_the_results": {"notes": ["By their coarse meshes of k-points, the list's energies can be several meV off.", "Another structure of this formula, one from Alexandria in space group Cmmm, lies 73 meV per atom below the crystal.", "Spins are parallel out to 4.53 Å, and opposed in all of the Co–Co pairs at 4.54 Å and in all at 6.00 Å. The spins form (100) layers 1.6 to 2.3 Å apart, two up and two down.", "This is the lowest state found from 12 collinear starts. The list's distances and energies, per Co, are from rougher runs with fewer k-points, on the structure relaxed from parallel spins. With the two compared states relaxed and with the full k-points, this state lies 63 meV per Co below parallel spins. The list leaves out further states, from +46 up."]}}